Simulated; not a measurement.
{"material": "amorphous Al₆₅Si₃₅ oxynitride with 25% N", "family": "silicate glasses and oxynitrides", "design": {"base": "Si", "second": "Al", "second_percent": 65, "third": null, "third_percent": 0, "fourth": null, "fourth_percent": 0, "nitrogen": 25}, "nominal_atomic_percent": {"Al": 26.12, "N": 14.96, "O": 44.87, "Si": 14.06}, "method": "One cell of this glass, which learned potentials quenched from the melt and DFT then relaxed. One cell's values scatter about the glass's. Springs kept the hot anions from pairing. So fast a quench leaves more disorder than a real glass has, and the composition may really crystallise or unmix. VASP then calculated the cells in r²SCAN+rVV10 at one k-point, without spin. A cell counts as relaxed if no force is over 0.15 eV/Å. A learned potential proposes how the ions follow a strain or a field, and directions in which it slides are pinned. That can leave one cell's modulus a fifth too high. The moduli are Voigt's averages, an upper bound. Neighbours are counted within 1.32 times the cation's usual distance to its three nearest anions, and their means are over the cations. The mean bond length averages each kind of bond's median. The formation energy is from the elements' crystals and molecules, whose runs had their own cutoff and k-meshes, with no correction. The electrons' responses are plain r²SCAN's. The spectrum is of independent electrons on a finer mesh, with the empty bands raised by HSE06's shift. Tauc's line is fitted where α is 30,000 to 200,000 per cm, and no gap is given where it ends well below the cells' lowest transitions. The index is at 633 nm, from ε∞ in a finite field, with that spectrum's dispersion.", "check_against_measurements": {"summary": "Against measurements on dense films and bulk glasses of oxides and oxynitrides, this method's mean error, and its root-mean-square error in a change, were: density 1% low and 5% (45 cases); Young's modulus 18% low and 21% (29 cases); index 1% high and 3% (34 cases); dielectric constant κ 3% low and 37% (76 cases); Tauc gap 13% low and 23% (31 cases, and 1 with no value). Over amorphous materials of all sorts, they were 1% high and 2% for 50 bond lengths, and 1% high and 13% for 53 coordination numbers. No formation energy or thermal conductivity was compared.", "properties": {"density": {"bar": "met", "least_change_taken_as_resolved": "12%"}, "Young's modulus": {"bar": "missed, with an error in a change of 21% (23% among films), against a bar of 11% and 64% for predicting no change", "least_change_taken_as_resolved": "26%"}, "refractive index": {"bar": "missed, with an error in a change of 4.1% among films, against a bar of 3.5% and 19% for predicting no change", "least_change_taken_as_resolved": "7%"}, "dielectric constant κ": {"bar": "missed, with an error in a change of 37% (45% among films), against a bar of 15% and 90% for predicting no change", "least_change_taken_as_resolved": "45%"}, "Tauc gap": {"bar": "missed, with an error in a change of 23%, against a bar of 9% and 39% for predicting no change", "least_change_taken_as_resolved": "26%"}, "mean bond length": {"bar": "missed, with an error in a change of 2.7% among films, against a bar of 2% and 22% for predicting no change", "least_change_taken_as_resolved": "4%"}, "mean coordination number": {"bar": "missed, with an error in a change of 13% (15% among films), against a bar of 10% and 69% for predicting no change", "least_change_taken_as_resolved": "17%"}}}, "atoms_in_the_cell": {"Al": 25, "N": 15, "O": 43, "Si": 14}, "density_g_per_cm3": 3.013, "youngs_modulus_gpa": 151.927, "mean_coordination": 4.308, "mean_bond_length_angstrom": 1.78, "formation_energy_ev_per_atom": -2.586, "static_dielectric_constant": 8.316, "refractive_index": 1.741, "tauc_gap_ev": 5.444, "bulk_modulus_gpa": 111.603, "shear_modulus_gpa": 59.667, "electronic_dielectric_constant": 2.975, "hse06_gap_between_levels_at_gamma_ev": 4.559, "failures": [], "structure_from_the_learned_potential": {"cubic_cell_side_angstrom": 10.285, "positions_angstrom": {"Al": [[7.54, 2.846, 0.823], [9.026, 0.299, 7.839], [5.627, 6.596, 6.663], [2.5, 6.528, 7.318], [10.104, 0.838, 10.116], [0.262, 0.205, 5.079], [8.384, 2.168, 5.438], [2.411, 1.472, 6.258], [2.39, 9.754, 1.065], [1.366, 3.139, 4.235], [9.9, 6.122, 9.26], [9.728, 1.128, 2.154], [5.219, 1.665, 1.965], [7.132, 10.075, 0.792], [6.994, 5.583, 9.298], [0.479, 6.965, 5.582], [1.445, 9.156, 7.982], [7.867, 7.254, 4.484], [2.449, 3.542, 8.867], [5.802, 6.377, 3.28], [6.101, 3.358, 3.882], [0.177, 3.987, 1.373], [4.906, 1.477, 9.159], [2.326, 2.262, 0.826], [3.405, 4.329, 2.296]], "N": [[7.574, 6.39, 2.822], [7.747, 3.015, 7.04], [4.722, 4.868, 3.535], [9.117, 6.233, 5.294], [8.264, 6.866, 8.936], [10.173, 3.58, 5.323], [6.547, 8.55, 0.073], [9.933, 4.451, 8.21], [9.152, 0.894, 3.821], [6.499, 0.048, 2.517], [3.984, 7.538, 10.073], [1.169, 0.867, 1.154], [9.284, 2.621, 1.224], [6.769, 1.202, 5.028], [5.082, 7.761, 2.343]], "O": [[3.215, 2.043, 9.487], [2.805, 3.751, 5.011], [6.463, 3.026, 2.17], [2.922, 5.542, 1.181], [1.392, 5.452, 6.458], [4.765, 2.03, 3.73], [5.927, 7.765, 7.87], [3.965, 5.944, 6.204], [3.229, 8.146, 7.615], [2.995, 5.285, 8.721], [8.864, 0.067, 0.891], [0.464, 8.794, 4.551], [9.19, 1.809, 8.871], [0.048, 9.913, 8.814], [5.245, 2.852, 8.187], [9.996, 7.506, 2.356], [9.745, 4.878, 2.983], [7.787, 3.758, 4.433], [9.386, 0.87, 6.282], [4.074, 0.04, 1.689], [2.464, 9.49, 9.544], [9.59, 5.499, 0.706], [3.873, 2.812, 1.496], [1.654, 3.563, 2.54], [6.253, 1.446, 0.225], [1.549, 0.03, 6.669], [4.117, 1.261, 6.187], [7.637, 3.894, 9.61], [5.41, 3.795, 5.7], [2.054, 8.602, 2.277], [4.654, 9.741, 4.316], [7.8, 8.951, 4.548], [1.545, 6.658, 4.148], [5.967, 5.883, 0.388], [1.54, 1.455, 4.667], [7.695, 9.642, 8.232], [6.214, 5.194, 7.675], [1.749, 2.952, 7.299], [1.393, 3.571, 0.018], [6.21, 6.759, 5.035], [1.261, 6.788, 9.642], [4.82, 10.097, 8.754], [0.911, 7.661, 7.151]], "Si": [[4.082, 4.68, 5.123], [6.192, 3.606, 7.168], [5.456, 7.413, 0.696], [7.223, 8.219, 8.805], [9.119, 4.734, 4.542], [7.587, 0.128, 3.938], [0.57, 4.115, 6.819], [8.683, 3.315, 8.404], [5.079, 0.934, 4.948], [5.034, 9.38, 2.763], [2.76, 6.319, 10.098], [9.063, 6.204, 2.144], [1.029, 7.9, 3.256], [3.905, 8.812, 8.943]]}}, "structure_relaxed_by_dft": {"cubic_cell_side_angstrom": 10.271, "positions_angstrom": {"Al": [[7.531, 2.831, 0.813], [9.017, 0.302, 7.832], [5.612, 6.59, 6.663], [2.501, 6.511, 7.3], [10.088, 0.858, 10.108], [0.267, 0.203, 5.084], [8.375, 2.159, 5.425], [2.406, 1.459, 6.26], [2.395, 9.742, 1.048], [1.37, 3.127, 4.222], [9.876, 6.124, 9.24], [9.721, 1.113, 2.152], [5.21, 1.658, 1.967], [7.123, 10.063, 0.794], [6.971, 5.567, 9.294], [0.487, 6.958, 5.571], [1.44, 9.137, 7.98], [7.863, 7.243, 4.492], [2.448, 3.531, 8.863], [5.799, 6.381, 3.279], [6.094, 3.354, 3.871], [0.172, 3.98, 1.361], [4.89, 1.477, 9.147], [2.315, 2.267, 0.852], [3.401, 4.332, 2.295]], "N": [[7.574, 6.4, 2.824], [7.733, 3.021, 7.023], [4.728, 4.869, 3.524], [9.116, 6.216, 5.286], [8.234, 6.849, 8.904], [10.156, 3.56, 5.314], [6.539, 8.537, 0.074], [9.922, 4.445, 8.197], [9.135, 0.903, 3.824], [6.482, 0.053, 2.519], [3.971, 7.529, 10.056], [1.166, 0.86, 1.165], [9.281, 2.598, 1.204], [6.759, 1.189, 5.034], [5.062, 7.75, 2.343]], "O": [[3.206, 2.036, 9.492], [2.803, 3.76, 4.983], [6.464, 3.011, 2.165], [2.896, 5.547, 1.197], [1.391, 5.445, 6.436], [4.764, 2.026, 3.73], [5.88, 7.763, 7.877], [3.964, 5.929, 6.2], [3.214, 8.13, 7.59], [2.972, 5.281, 8.716], [8.85, 0.062, 0.891], [0.47, 8.782, 4.541], [9.161, 1.807, 8.858], [0.051, 9.908, 8.814], [5.225, 2.857, 8.181], [10.018, 7.482, 2.347], [9.735, 4.863, 2.973], [7.776, 3.743, 4.417], [9.381, 0.878, 6.28], [4.074, 0.049, 1.677], [2.47, 9.481, 9.517], [9.566, 5.488, 0.696], [3.875, 2.818, 1.502], [1.649, 3.538, 2.521], [6.244, 1.437, 0.217], [1.54, 0.019, 6.658], [4.111, 1.269, 6.192], [7.622, 3.887, 9.597], [5.411, 3.788, 5.681], [2.083, 8.583, 2.263], [4.634, 9.729, 4.315], [7.8, 8.936, 4.547], [1.576, 6.653, 4.149], [5.947, 5.873, 0.394], [1.545, 1.449, 4.664], [7.687, 9.616, 8.188], [6.19, 5.193, 7.673], [1.755, 2.946, 7.286], [1.388, 3.566, 0.018], [6.21, 6.748, 5.039], [1.24, 6.795, 9.642], [4.816, 10.092, 8.722], [0.895, 7.646, 7.147]], "Si": [[4.084, 4.681, 5.104], [6.178, 3.605, 7.158], [5.437, 7.407, 0.696], [7.205, 8.207, 8.789], [9.107, 4.718, 4.536], [7.576, 0.127, 3.94], [0.57, 4.109, 6.804], [8.667, 3.315, 8.388], [5.072, 0.931, 4.953], [5.018, 9.368, 2.762], [2.74, 6.324, 10.094], [9.058, 6.197, 2.139], [1.057, 7.891, 3.249], [3.918, 8.793, 8.909]]}}, "run_times": ["melt and quench on the learned potential PET-MAD-S 1.6 (with VASP's single points, to correct its pressure), 6 runs (97 to 102 atoms): 2,917 to 7,733 s each on 4 vCPUs (AMD EPYC, Intel Xeon).", "r²SCAN+rVV10 relaxation in VASP, 6 runs (97 to 102 atoms): 268 to 480 s each on 16 vCPUs (AMD EPYC).", "r²SCAN response to a field in VASP, 4 runs (97 to 102 atoms): 329 to 1,133 s each on 16 vCPUs (AMD EPYC, Intel Xeon).", "r²SCAN+rVV10 force constants in VASP, 4 runs (97 to 102 atoms): 295 to 865 s each on 16 vCPUs (AMD EPYC, Intel Xeon).", "r²SCAN+rVV10 elastic constants in VASP, 6 runs (97 to 102 atoms): 482 to 789 s each on 16 vCPUs (AMD EPYC, Intel Xeon).", "HSE06 levels in VASP, 4 runs (97 to 102 atoms): 80 to 157 s each on 16 vCPUs (AMD EPYC, Intel Xeon).", "r²SCAN optical spectrum in VASP, 4 runs (97 to 102 atoms): 355 to 899 s each on 16 vCPUs (AMD EPYC)."]}